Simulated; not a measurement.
{"formula": "CuFeS2", "space_group": "I-42d", "property": "the elastic constants, and the bulk, shear and Young's moduli, in a hybrid", "method": {"name": "small strains in a hybrid, starting from the crystal as relaxed in r²SCAN0", "program": "dft", "run_in": "r²SCAN0", "as_run": ["The DFT code strained the relaxed crystal in r²SCAN0. Its stresses aren't corrected for its coarse k-mesh, since r²SCAN may not hold this insulator's state."], "in_general": "The crystal is strained slightly along each independent direction, in the hybrid that relaxed it and its own magnetic order. Each cell's atoms are relaxed on a coarse k-mesh, and r²SCAN's change of stress on a fine one corrects for that, except in a magnetic or correlated insulator, or where a strain nearly closes r²SCAN's gap. The moduli are Hill's means at 0 K. The DFT code relaxes the crystal and each strained cell's atoms, and gives the stresses. Our own scripts combine them and fit the constants."}, "caution": "Some of these results are doubtful; see the notes after them.", "values": {"bulk_modulus_in_GPa": 81, "shear_modulus_in_GPa": 27, "Young's_modulus_in_GPa": 73}, "structure": {"cell": {"a": 5.318, "c": 10.51}, "sites": [["Cu", "4a", 0, 0, 0], ["Fe", "4b", 0, 0, 0.5], ["S", "8d", 0.2567, 0.25, 0.125]], "relaxed_in": "r²SCAN0", "starting_structure": "a measured one from the Crystallography Open Database"}, "notes_on_the_results": {"notes": ["The DFT code strained the relaxed crystal in r²SCAN0. Its stresses aren't corrected for its coarse k-mesh, since r²SCAN may not hold this insulator's state.", "Elastic constants in GPa (atoms relaxed under strains of about 1%, x along a and y in the plane of a and b): C₁₁ = 106, C₁₂ = 67.4, C₁₃ = 69.9, C₃₃ = 104, C₄₄ = 35.6, C₆₆ = 35.3.", "A polycrystal, by Hill's mean: bulk modulus 81.3 GPa, shear modulus 27.2 GPa, Young's modulus 73.4 GPa, Poisson's ratio 0.35."]}, "run_times": {"this_calculation": ["r²SCAN0 relaxation in a fixed cell for the elastic constants, 5 runs (8 atoms, 75 k-points, spin-polarised): from 3.2 min (2 steps) to 39 min (6 steps) on 16 vCPUs, summing to 1.9 h."]}}